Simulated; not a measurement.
{"material": "A free film of polar orthorhombic (Pca2₁) ZrO2 with (100) faces, 6 layers of cations thick, in a 1×2 cell, at its crystal's own lattice, bare, doped with 1 × (1 La for Zr and 1 interstitial H) in the cell", "series": ["A free film of ZrO2, 6 layers of cations thick, with 4 in each, at its crystal's own lattice, doped with 1 × (1 La for Zr and 1 interstitial H) in the cell. What changes is the phase and its face.", "A free film of a compound in the phase polar orthorhombic (Pca2₁) with (100) faces, 6 layers of cations thick, in a 1×2 cell, at its crystal's own lattice, bare, doped with 1 × (1 La for the host's cation and 1 interstitial H) in the cell. What changes is the compound.", "A free film of polar orthorhombic (Pca2₁) ZrO2 with (100) faces, 6 layers of cations thick, in a 1×2 cell, at its crystal's own lattice, bare, doped with 1 × (a dopant's neutral group) in the cell. What changes is the dopant."], "method": "Plane-wave PAW DFT in VASP 6.6.1, with static nuclei and a 600 eV cutoff, on a neutral periodic film of Zr23LaO48H with 14 Å of vacuum and a dipole correction. It was cut from the crystal's r²SCAN+rVV10 structure (indexed on a cell of 5.273, 5.062 and 5.085 Å at 90.0°, 90.0° and 90.0°), with a face of 5.062 × 10.169 Å at 90.0°. Energies are on a 2×1 k-mesh that is shifted off Γ. Levels are on a 2×1 one with Γ, which can miss a band's edge, and so are HSE06's energies, as differences from r²SCAN+rVV10's. One-shot HSE06 is HSE06's energy and levels on r²SCAN+rVV10's orbitals, without self-consistency. There is no vibrational energy, substrate or electrode. The cell has 24 cation sites, 4 in each layer, so the dopants aren't dilute. At each depth the learned potential PET-MAD, with an electrostatic term of ours, searched their sites and surroundings, from the undoped film's r²SCAN+rVV10 structure. The dopants stay in the named layers of cations, or for an anion beside them, and anything that only balances their charge may lie about a layer further. The middle is only 2 layers under a face's, so it isn't the bulk. It is both central layers, which dopants may share, so the sign of the vacuum's step there can depend on which the search took. r²SCAN+rVV10 relaxed the lowest few, with every atom free and steps from PET-MAD, and the other functionals' values are single points on the lowest that keeps the phase, or failing that the lowest. Any in which an added atom has moved well over a layer from its depth is passed over. For the solution energy the undoped film takes up 1 cation of hexagonal La2O3 and 0.5 H2O and gives off 1 cation of monoclinic ZrO2, with molecules as free ones at 0 K. By our own mark, a doped film keeps its phase if the bonds of the half of its cations that lie furthest from the dopants are, as vectors, within 0.16 Å of the undoped film's on average.", "known_errors": ["r²SCAN+rVV10's segregation energies, against 4 estimated from annealed surfaces (Y in ZrO2 and Al2O3, Ca in MgO and Mg in Al2O3): 143% off on average (our mark is 50%), and 3 are too large in size; 4 of 4 have the right sign. This missed our marks. Their trends across dopants, and the solution energies, are unchecked.", "The crystals' ionisation energies in HSE06, one-shot or self-consistent, against 9 from photoemission on oxides and GaN: 7% off on average (our mark is 10%), and 3 are too large in size; the changes between them are 71% off (mark 50%), and 24 of 27 go the right way. This missed our marks.", "A search with twice the effort, from another seed, found a lower form, by over 0.05 eV a cell, in 3 of 35 of the dopants' depths that keep their phase. The largest gain was 1.05 eV a cell, or 70% of their mean solution energy.", "In PBEsol, Quantum ESPRESSO's energies for each area differ from VASP's by 1.1% on average, in 82 of our bare films.", "On average over the 319 of our bare ZrO2 films that had both, one-shot HSE06 differs from self-consistent HSE06 by 0.2% in the energy for each area, +0.05 eV (+0.6%) in the ionisation energy and +0.12 eV (+2.4%) in the gap.", "A dopant's own empty level may be further off. One-shot gaps are wider than self-consistent ones by 10% in TiO2, 32% in CeO2, and within 5% of them in our other compounds that had both.", "A doped film often has several nearly tied forms, and which is lowest can change the vacuum's step by 1 eV, or as much as its whole size."], "doubts": ["Some of these results are doubtful; see the notes after them."], "thickness_at_the_crystal's_density_nm": 1.58, "segregation_energy_eV_per_La": {"about": "The film's energy with the dopants there, over that with them in its middle.", "in the top layer": {"r²SCAN+rVV10": -2.454, "r²SCAN": -2.372, "PBEsol": -2.198, "LDA": -2.347, "one-shot HSE06": -2.352, "methods_agree_on_the_sign": "yes"}, "in the second layer": {"r²SCAN+rVV10": -0.282, "r²SCAN": -0.297, "PBEsol": -0.236, "LDA": -0.197, "one-shot HSE06": -0.323, "methods_agree_on_the_sign": "yes"}}, "about_the_edges": "Against the vacuum beside each face. The film's own edges are its last filled and first empty levels, wherever in the film they lie.", "the_undoped_film's_own_edges_eV": {"r²SCAN+rVV10": {"top": {"ionisation_energy": 7.57, "electron_affinity": 3.57}, "bottom": {"ionisation_energy": 7.57, "electron_affinity": 3.57}, "gap": 4.01}, "one-shot HSE06": {"top": {"ionisation_energy": 8.34, "electron_affinity": 3.12}, "bottom": {"ionisation_energy": 8.34, "electron_affinity": 3.12}, "gap": 5.21}}, "about_the_sites": "Coordinations are Hoppe's effective ones, with their weighted bond lengths, and charges are Bader's.", "with_the_dopants": {"in the top layer": {"search": "PET-MAD relaxed 575 starts, of which 60 left the phase, and r²SCAN+rVV10 relaxed 4. Of PET-MAD's starts, 3 came from the forms that like dopants or hosts take. The others ended -0.23 (out of the phase), +0.01 and +0.01 eV from this one.", "r²SCAN+rVV10_change_in_the_bonds_far_from_them_A": 0.01, "that_change_in_each_layer_from_the_top_A": [0.33, 0.11, 0.03, 0.01, 0.01, 0.01], "solution_energy_eV_per_La": {"r²SCAN+rVV10": -1.907, "r²SCAN": -1.793, "PBEsol": -1.77, "LDA": -2.132, "one-shot HSE06": -1.785, "methods_agree_on_the_sign": "yes"}, "change_from_the_undoped_film_in_the_top's_vacuum_over_the_bottom's_eV": {"r²SCAN+rVV10": -0.9, "r²SCAN": -0.9, "PBEsol": -0.86, "LDA": -0.87}, "the_film's_own_edges_eV": {"r²SCAN+rVV10": {"top": {"ionisation_energy": 6.68, "electron_affinity": 2.67}, "bottom": {"ionisation_energy": 7.58, "electron_affinity": 3.57}, "gap": 4.02}, "one-shot HSE06": {"top": {"ionisation_energy": 7.45, "electron_affinity": 2.22}, "bottom": {"ionisation_energy": 8.35, "electron_affinity": 3.12}, "gap": 5.23}}, "r²SCAN+rVV10_sites": [{"what": "La", "depth_under_the_top_layer_A": -0.49, "coordination": 3.8, "bond_A": 2.315, "bader_charge_e": 2.18}, {"what": "H", "depth_under_the_top_layer_A": -1.43, "distances_to_those_before_A": [2.93]}]}, "in the second layer": {"search": "PET-MAD relaxed 607 starts, of which 78 left the phase, and r²SCAN+rVV10 relaxed 7. Of PET-MAD's starts, 9 came from the forms that like dopants or hosts take. DFT was given 1 of its starts since a like film or a separate search had ended in that form. The others ended -0.73 (with the H out of this depth), -0.63 (with the H out of this depth), +0.00, +0.01, +0.06 (out of the phase) and +0.18 eV from this one.", "r²SCAN+rVV10_change_in_the_bonds_far_from_them_A": 0.03, "that_change_in_each_layer_from_the_top_A": [0.41, 0.4, 0.14, 0.03, 0.01, 0.01], "solution_energy_eV_per_La": {"r²SCAN+rVV10": 0.265, "r²SCAN": 0.282, "PBEsol": 0.192, "LDA": 0.018, "one-shot HSE06": 0.244, "methods_agree_on_the_sign": "too close to tell"}, "change_from_the_undoped_film_in_the_top's_vacuum_over_the_bottom's_eV": {"r²SCAN+rVV10": -0.64, "r²SCAN": -0.64, "PBEsol": -0.61, "LDA": -0.62}, "the_film's_own_edges_eV": {"r²SCAN+rVV10": {"top": {"ionisation_energy": 6.95, "electron_affinity": 2.93}, "bottom": {"ionisation_energy": 7.59, "electron_affinity": 3.56}, "gap": 4.02}, "one-shot HSE06": {"top": {"ionisation_energy": 7.71, "electron_affinity": 2.48}, "bottom": {"ionisation_energy": 8.35, "electron_affinity": 3.12}, "gap": 5.23}}, "r²SCAN+rVV10_sites": [{"what": "La", "depth_under_the_top_layer_A": 2.78, "coordination": 7.0, "bond_A": 2.44, "bader_charge_e": 2.19}, {"what": "H", "depth_under_the_top_layer_A": 1.22, "distances_to_those_before_A": [3.03]}]}, "in the middle": {"search": "PET-MAD relaxed 575 starts, of which 122 left the phase, and r²SCAN+rVV10 relaxed 3. Of PET-MAD's starts, 3 came from the forms that like dopants or hosts take. The others ended +0.08 and +0.14 eV from this one.", "r²SCAN+rVV10_change_in_the_bonds_far_from_them_A": 0.06, "that_change_in_each_layer_from_the_top_A": [0.02, 0.03, 0.1, 0.27, 0.27, 0.19], "solution_energy_eV_per_La": {"r²SCAN+rVV10": 0.547, "r²SCAN": 0.58, "PBEsol": 0.428, "LDA": 0.215, "one-shot HSE06": 0.567, "methods_agree_on_the_sign": "yes"}, "change_from_the_undoped_film_in_the_top's_vacuum_over_the_bottom's_eV": {"r²SCAN+rVV10": 0.14, "r²SCAN": 0.15, "PBEsol": 0.14, "LDA": 0.14}, "the_film's_own_edges_eV": {"r²SCAN+rVV10": {"top": {"ionisation_energy": 7.58, "electron_affinity": 3.58}, "bottom": {"ionisation_energy": 7.44, "electron_affinity": 3.43}, "gap": 4.01}, "one-shot HSE06": {"top": {"ionisation_energy": 8.35, "electron_affinity": 3.14}, "bottom": {"ionisation_energy": 8.2, "electron_affinity": 2.99}, "gap": 5.21}}, "r²SCAN+rVV10_sites": [{"what": "La", "depth_under_the_top_layer_A": 8.21, "coordination": 6.8, "bond_A": 2.399, "bader_charge_e": 2.17}, {"what": "H", "depth_under_the_top_layer_A": 10.78, "distances_to_those_before_A": [2.65]}]}}, "r²SCAN+rVV10_structure_with_the_dopants_in_the_top_layer": {"cell_A": [[5.062, 0.0, 0.0], [0.0, 10.169, 0.0], [0.0, 0.0, 29.8]], "fractional_positions": {"H": "0.3512 0.3793 0.7647", "O": "0.4930 0.4405 0.7570; 0.8585 0.7569 0.7507; 0.4299 0.9879 0.7476; 0.0446 0.2730 0.7458; 0.9654 0.5315 0.6915; 0.9244 0.0404 0.6906; 0.4983 0.2471 0.6793; 0.4605 0.7544 0.6756; 0.5035 0.4945 0.6637; 0.4550 0.0056 0.6597; 0.9485 0.7929 0.6552; 0.9816 0.2777 0.6540; 0.0635 0.5454 0.6021; 0.0500 0.0384 0.5996; 0.5335 0.2506 0.5878; 0.5376 0.7476 0.5867; 0.5333 0.4986 0.5755; 0.5275 0.9990 0.5743; 0.0587 0.2947 0.5634; 0.0580 0.7914 0.5626; 0.9435 0.5438 0.5120; 0.9424 0.0438 0.5113; 0.4699 0.2479 0.4983; 0.4679 0.7479 0.4979; 0.4716 0.4978 0.4867; 0.4703 0.9977 0.4861; 0.9439 0.2929 0.4738; 0.9415 0.7938 0.4734; 0.0573 0.5416 0.4225; 0.0556 0.0413 0.4220; 0.5309 0.2479 0.4100; 0.5310 0.7477 0.4098; 0.5291 0.4972 0.3964; 0.5277 0.9973 0.3960; 0.0558 0.2894 0.3851; 0.0553 0.7889 0.3849; 0.9581 0.5321 0.3321; 0.9587 0.0317 0.3318; 0.4822 0.2469 0.3229; 0.4810 0.7470 0.3228; 0.4825 0.4959 0.3033; 0.4831 0.9959 0.3030; 0.9644 0.2751 0.2963; 0.9629 0.7755 0.2960; 0.0028 0.5079 0.2407; 0.0032 0.0082 0.2404; 0.4948 0.2445 0.2353; 0.4938 0.7439 0.2353", "La": "0.2441 0.6464 0.7329", "Zr": "0.2446 0.1267 0.7137; 0.7027 0.8850 0.7103; 0.7718 0.3711 0.7094; 0.7421 0.6271 0.6327; 0.7358 0.1221 0.6290; 0.2769 0.3795 0.6224; 0.2614 0.8681 0.6203; 0.2603 0.1234 0.5419; 0.2677 0.6211 0.5418; 0.7384 0.3721 0.5322; 0.7356 0.8720 0.5319; 0.7380 0.6224 0.4528; 0.7370 0.1220 0.4527; 0.2658 0.3713 0.4433; 0.2648 0.8714 0.4430; 0.2620 0.6227 0.3631; 0.2609 0.1231 0.3630; 0.7403 0.3715 0.3544; 0.7401 0.8714 0.3543; 0.7431 0.6256 0.2716; 0.7438 0.1257 0.2715; 0.2575 0.3703 0.2667; 0.2571 0.8703 0.2665"}}, "notes_on_the_results": {"doubts": ["The film with the dopants in the top layer is only metastable. Another, in which the bonds far from them change by 0.53 Å, lies 0.23 eV a cell lower in r²SCAN+rVV10. No barrier towards the lower film was calculated, so this one may only rest on a shoulder on the way there.", "Another start with the dopants in the second layer ended 0.73 eV a cell lower in r²SCAN+rVV10, but isn't counted, since the H moved well over a layer from that depth.", "The undoped film may have such a lower form too, whether or not its own record has found one, so this doesn't show that the dopants cause it."]}, "run_times": ["a crystal's r²SCAN+rVV10 relaxation in VASP, with steps from PET-MAD, 10 runs (12 to 24 atoms): 274 to 1,537 s each on 16 vCPUs (AMD EPYC, Intel Xeon).", "a search of the faces with the learned potential PET-MAD, 4 runs (36 to 72 atoms): 157 to 364 s each on 16 vCPUs (AMD EPYC, Intel Xeon).", "a film's r²SCAN+rVV10 relaxation in VASP, with steps from PET-MAD, 25 runs (36 to 73 atoms): 689 to 2,502 s each on 16 vCPUs (AMD EPYC, Intel Xeon).", "a crystal's r²SCAN+rVV10 relaxation in VASP, with steps from PET-MAD, 3 runs (5 to 12 atoms): 330 to 461 s each on 8 vCPUs (AMD EPYC, Intel Xeon).", "a search of the dopants' sites with the learned potential PET-MAD, 12 runs (73 atoms): 260 to 554 s each on 32 vCPUs (AMD EPYC, Intel Xeon).", "a search of the dopants' sites with the learned potential PET-MAD, 7 runs (73 atoms): 21 to 138 s each on 8 vCPUs (AMD EPYC, Intel Xeon).", "a film's single points in VASP, in r²SCAN+rVV10, r²SCAN, PBEsol and the LDA, with Bader's charges by critic2, 4 runs (72 to 73 atoms): 1,763 to 2,961 s each on 16 vCPUs (AMD EPYC).", "a film's one-shot HSE06 single point in VASP, after one in r²SCAN+rVV10, 4 runs (72 to 73 atoms): 1,133 to 1,833 s each on 16 vCPUs (AMD EPYC).", "a crystal's single points in VASP, in r²SCAN+rVV10, r²SCAN, PBEsol and the LDA, with Bader's charges by critic2, 2 runs (5 to 24 atoms): 186 to 497 s each on 8 vCPUs (AMD EPYC).", "a crystal's one-shot HSE06 single point in VASP, after one in r²SCAN+rVV10 (24 atoms): 267 s on 16 vCPUs (AMD EPYC).", "a crystal's one-shot HSE06 single point in VASP, after one in r²SCAN+rVV10, 2 runs (5 to 12 atoms): 155 to 197 s each on 8 vCPUs (AMD EPYC).", "a crystal's single points in VASP, in r²SCAN+rVV10, r²SCAN, PBEsol and the LDA, with Bader's charges by critic2 (12 atoms): 179 s on 16 vCPUs (AMD EPYC).", "a molecule's r²SCAN+rVV10 relaxation in VASP, and its single points in the other functionals (3 atoms): 457 s on 16 vCPUs (AMD EPYC)."]}